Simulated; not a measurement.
{"formula": "Hf", "space_group": "P6_3/mmc", "property": "lattice thermal conductivity", "of": {"temperature_K": 300}, "method": {"name": "the phonons' Boltzmann equation with three-phonon, four-phonon and isotope scattering but none by electrons, and wave-like tunnelling between branches, on forces from r²SCAN", "program": "The DFT code, phono3py 4.13 and FourPhonon 1.3, with our own scripts for the force constants", "known_error": "In our test on six metals, against the lattice's part in published calculations that have the electrons' scattering, three came within 15% and three were about 2 to 4 times too high, and four carbides and nitrides that we checked for their high values were 4 to 9 times too high."}, "notes": ["The conductivity is a mean over directions, for the perfect lattice as it is at 0 K, whether or not that survives to this temperature.", "The force constants were fitted to the forces in 76 randomly displaced supercells.", "In r²SCAN the crystal has no gap, or one of under 0.1 eV. Heat that electrons carry, which is most of a good metal's, is left out, and so is their scattering of phonons. In our test, InAs, InSb and black phosphorus, whose calculated gaps are under 0.1 eV, came within 13% of their measured conductivities. Cu, TiC and θ-TaN came within 15% of the lattice's part in published calculations that have that scattering, but W was 4 times as high. Al was about 2 to 3.5 times as high as published even without it.", "The strongest bonds set the cubic forces' share, which says little of a loosely held atom.", "The carriers' medians are weighted by the heat that each mode carries, and that of the free path needn't be the product of the other two. These medians follow whichever modes still carry the heat, so more scattering can raise them.", "Branches are counted from the lowest at each wavevector.", "The phonons' mesh has 10,625 wavevectors, and a listed mode's share of the heat is that of all its equivalent wavevectors together. The modes nearest Γ also stand for the longer waves that the mesh misses, so their shares, and those of the lowest frequencies, depend on the mesh.", "The grains' walls are taken to scatter every phonon.", "The heat capacity and the diffusivity too are the vibrations' alone.", "The supercells' electrons are smeared by 0.2 eV, which weakens any anomaly that comes from the Fermi surface.", "Wavevectors q are in the reciprocal axes of the conventional cell.", "The values leave out spin–orbit coupling."], "caution": "Some of these results are doubtful; see the notes after them.", "structure": {"cell": {"a": 3.198, "c": 5.047}, "sites": [["Hf", "2c", "1/3", "2/3", 0.25]], "relaxed_in": "r²SCAN", "starting_structure": "a measured one from the Crystallography Open Database"}, "values": {"conductivity_W_per_m_K": 18, "conductivity_by_axis_W_per_m_K": {"a": 18, "b": 18, "c": 18}, "isotopically_pure_conductivity_W_per_m_K": 18, "conductivity_in_100_nm_grains_W_per_m_K": 13, "lattice_thermal_diffusivity_mm2_per_s": 9.7, "isochoric_heat_capacity_MJ_per_m3_K": 1.81, "heat_carriers": {"median_free_path_nm": 34, "median_speed_km_per_s": 1.7, "median_lifetime_ps": 17, "percent_of_heat_capacity_that_carries_half_the_heat": 13}, "frequency_below_which_heat_is_carried_cm-1": {"50%": 94, "90%": 121}, "percent_of_heat_by_frequency_cm-1": {"0 to 20": 4, "20 to 40": 5, "40 to 60": 7, "60 to 80": 13, "80 to 100": 33, "100 to 120": 27, "120 to 140": 10, "over 140": 1}, "percent_of_heat_by_branch": {"1": 11, "2": 22, "3": 26, "4": 17, "5": 19, "6": 5}, "modes_that_carry_the_most_heat": [{"branch": 3, "at": "q = (1/25, 0, 1/17)", "equivalent_wavevectors": 12, "frequency_cm-1": 23, "speed_km_per_s": 3.7, "lifetime_ps": 81, "percent_of_heat": 1.0}, {"branch": 3, "at": "q = (1/25, 0, 0)", "equivalent_wavevectors": 6, "frequency_cm-1": 18, "speed_km_per_s": 3.8, "lifetime_ps": 110, "percent_of_heat": 0.9}, {"branch": 5, "at": "q = (2/25, 1/25, 6/17)", "equivalent_wavevectors": 24, "frequency_cm-1": 93, "speed_km_per_s": 2.9, "lifetime_ps": 36, "percent_of_heat": 0.4}, {"branch": 3, "at": "q = (1/25, 0, 2/17)", "equivalent_wavevectors": 12, "frequency_cm-1": 34, "speed_km_per_s": 3.7, "lifetime_ps": 44, "percent_of_heat": 0.4}, {"branch": 5, "at": "q = (1/25, 0, 6/17)", "equivalent_wavevectors": 12, "frequency_cm-1": 86, "speed_km_per_s": 3.0, "lifetime_ps": 61, "percent_of_heat": 0.4}, {"branch": 2, "at": "q = (1/25, 0, 1/17)", "equivalent_wavevectors": 12, "frequency_cm-1": 14, "speed_km_per_s": 2.2, "lifetime_ps": 83, "percent_of_heat": 0.4}, {"branch": 3, "at": "q = (1/25, 1/25, 1/17)", "equivalent_wavevectors": 12, "frequency_cm-1": 34, "speed_km_per_s": 3.5, "lifetime_ps": 37, "percent_of_heat": 0.3}, {"branch": 5, "at": "q = (3/25, 1/25, 6/17)", "equivalent_wavevectors": 24, "frequency_cm-1": 99, "speed_km_per_s": 2.7, "lifetime_ps": 29, "percent_of_heat": 0.3}], "heat_capacity_weighted_anharmonic_linewidth_percent_of_frequency": 0.67, "cubic_forces_at_classical_thermal_displacements_percent_of_harmonic": 14, "four_phonon_percent_of_heat_carrying_phonons_scattering": 11, "tunnelling_percent_of_conductivity": 0}, "measured": ["Measured: thermal conductivity 23.1 W/(m K) (293 K).", "Measured: thermal conductivity 22.3 W/(m K) (hcp).", "Measured: thermal conductivity 23 W/(m K) (hcp, 300 K).", "Measured: thermal conductivity 23 W/(m K) (hexagonal).", "Measured: thermal conductivity 23 W/(m K) (total, at twice the Debye temperature).", "Measured: thermal conductivity 0.22 W/(cm K) (hcp, polycrystal, 295 K)."], "ground_state": {"method": "r²SCAN", "program": "dft", "energy_above_hull_meV_per_atom": 0, "magnetic_order": "none"}, "notes_on_the_results": {"notes": ["Its phonons live so long that scattering by electrons, which is left out, may well dominate. So the conductivity may be several times too high, and fall too fast with temperature.", "The conductivity would be 18% higher without four-phonon scattering, and 9% lower in the relaxation-time approximation.", "A separate calculation of its harmonic spectrum, by frozen waves, found no imaginary mode at its own wavevectors.", "The remaining notes are on the crystal's structure and ground state.", "Learned potentials relaxed some other structures of this formula and put them higher, and DFT didn't calculate them, so one may still be lower."]}, "run_times": {"this_property": ["Drawing of randomly displaced supercells: 1 s on 4 vCPUs (AMD EPYC).", "r²SCAN single point, 78 runs: from 18 s (20 atoms, 36 k-points) to 5.8 min (30 atoms, 80 k-points) on 16 vCPUs, summing to 81 min.", "r²SCAN single point, 2 runs (18 atoms, 36 k-points): 45 s each on 4 vCPUs (AMD EPYC).", "phono3py and FourPhonon, phonon Boltzmann transport with three-phonon scattering and randomly sampled four-phonon processes, after a fit of force constants to given forces (2 atoms, 10,625 three-phonon q-points): 5.2 min on 16 vCPUs (AMD EPYC).", "Together these used 23 vCPU-hours."]}}